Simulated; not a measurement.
{"step": "CCHC* → CHC* + C*", "face": "Ir(111)", "about": "Part of a network of reactions for the thermal atomic layer deposition of Ir on itself. The slab was cut from the crystal at rev-vdW-DF2's lattice (a = 3.859 Å), and is 11.1 Å thick, with its lowest 67% of atoms held. In rev-vdW-DF2's tests of this slab with Cl, CO and an adatom, a finer k-mesh than the energies' moved an energy of adsorption by up to 0.02 eV (1.0%), a wider cell (where the site was the same) by 0.05 eV (2.3%), and more held layers by 0.06 eV (2.9%), where the percentages are of those energies' mean size.", "method": "Plane-wave PAW DFT in our DFT code. rev-vdW-DF2 made the structures and vibrations, from starts that learned potentials proposed, and r²SCAN+rVV10, optB88-vdW and RPBE are single points on those structures. optB88-vdW is close kin to rev-vdW-DF2, so their agreement shows little, and RPBE has no dispersion, so it binds large fragments too weakly. A star marks what is adsorbed. Each fragment is alone in its cell on a clean face, where a film that grows is crowded and rough. Energies are electronic, with no zero-point energy unless they say so. The slab is Ir96, with its lowest 64 atoms held, in a cell of 1.03 nm² by 27.5 Å, with a dipole correction. Its k-mesh is 2×2 shifted for structures and 3×3 shifted for energies, which are extrapolated from a Gaussian smearing of 0.2 eV. Each energy had a search for lower electronic states. rev-vdW-DF2's also tested for a magnet, and the other methods have spin only where it found one. Wavenumbers are with the slab held still, so by the reduced mass the stretch of a bond to one of its atoms is too low, by up to about half where that atom is much the lighter. Reactants and products are each at their lowest found, and apart, from runs that aren't among those timed here. Atoms count as bonded within 1.22 times the sum of their covalent radii plus 0.1 Å, and hollows of different stacking aren't told apart.", "search": "The learned potential PET-MAD began 18 scans and 40 guesses with the bonds half made, and refined the lowest, which it also tried at 24 other places. Another learned potential climbed from 32 copies of the lowest tops. DFT tried 2 of the lowest paths, and a lower one may exist. Moves between sites and conformers are taken to be faster than the step. One calculator jumped between all these structures, which is the likely cause of any warning on its trajectory's energy.", "known_errors": ["Against 15 barriers of small molecules on Ru, Rh, Ir and NiAl, derived from measurements (three are those of functionals that match molecular beams, one of them RPBE), the mean absolute error was 0.41 eV (46% of the mean size) in rev-vdW-DF2, 0.50 (55%) in r²SCAN+rVV10, 0.35 (39%) in optB88-vdW and 0.16 (18%) in RPBE. On average rev-vdW-DF2 put the 7 from the gas 0.56 eV (77%) too low, the 5 splittings on the surface 0.29 eV (31%) too low and the 3 recombinations 0.28 eV (22%) too high. In rev-vdW-DF2, 29 differences between them of over 0.2 eV (0.87 on average) were 58% off, and 86% had the right sign. So rev-vdW-DF2 missed our pass mark (0.2 eV and 25%, with differences under 50% off and 85% right in sign). RPBE met it. Trends between faces are barely tested. No measured case had a halogen, a precursor or a large ligand, or was on Mo or a silicide.", "A random 162 steps were searched again on PET-MAD alone, about three times as hard and from another seed. In rev-vdW-DF2 its top was over 0.1 eV lower (about 14% of a typical barrier) in 24, and that much higher in 11. Only 10 of the lower ones were converged saddles that lead to the products, and those were at most 0.5 eV lower.", "As a test of the program alone, VASP made r²SCAN+rVV10 single points on the same structures for 1099 steps of smaller fragments without spin. Its barriers differed from our DFT code's by a mean 0.004 eV (0.6% of their mean size), and by at most 0.03."], "outcome": "The top is a saddle that was converged on DFT's forces, with a negative curvature along its mode. DFT relaxations from its two sides gave the structures before and after it. Those could stop at 0.05 eV/Å, so either may be a shelf and no true minimum.", "top_above_the_reactants_eV": {"rev-vdW-DF2": 1.2, "r²SCAN+rVV10": 1.22, "optB88-vdW": 1.19, "RPBE": 1.25, "range": "0.06 eV, 5% of their mean size (0.03 eV without RPBE)"}, "reaction_energy_eV": {"rev-vdW-DF2": 0.1, "r²SCAN+rVV10": -0.05, "optB88-vdW": 0.11, "RPBE": 0.14, "range": "0.19 eV, of values near zero (0.16 eV without RPBE)", "signs": "differ"}, "rates": {"about": "By transition-state theory, at kT/h over the highest in free energy of the top and the two sides, with no tunnelling, diffusion or count of equivalent paths. Where two fragments meet, a constant is per site, and is to be multiplied by both coverages. The adsorbate's atoms vibrate harmonically on a rigid slab, with imaginary modes and those under 50 cm⁻¹ raised to that, which understates the entropy of what is loosely bound.", "°C": [200, 300, 400], "forward": {"rev-vdW-DF2_zero_point_change_to_the_top_eV": -0.1, "rev-vdW-DF2_prefactor_over_the_top_at_300_°C_per_s": "2.0e+13", "log10_rate_constant_per_s": {"rev-vdW-DF2": [1.4, 3.6, 5.1], "r²SCAN+rVV10": [1.3, 3.5, 5.0], "optB88-vdW": [1.5, 3.7, 5.2], "RPBE": [0.9, 3.2, 4.8], "range": [0.6, 0.5, 0.4], "range_without_RPBE": [0.2, 0.2, 0.2]}}, "backward": {"rev-vdW-DF2_zero_point_change_to_the_top_eV": -0.04, "rev-vdW-DF2_prefactor_over_the_top_at_300_°C_per_s": "7.3e+12", "log10_rate_constant_per_s": {"rev-vdW-DF2": [1.5, 3.5, 4.9], "r²SCAN+rVV10": [-0.3, 2.1, 3.7], "optB88-vdW": [1.7, 3.7, 5.1], "RPBE": [1.4, 3.4, 4.9], "range": [2.0, 1.6, 1.4], "range_without_RPBE": [2.0, 1.6, 1.4]}}}, "in_rev-vdW-DF2": {"apart": {"CCHC*": "C to 3 Ir (×2); C to 1 Ir", "C*": "C to 3 Ir", "CHC*": "C to 3 Ir; C to 2 Ir"}, "along_the_path": {"before": {"eV_against_the_top_on_the_structures_mesh": -1.16, "parting_C2–C4_Å": 1.47, "bonded": "C to 3 Ir (×2); C to 1 Ir"}, "top": {"eV_against_the_top_on_the_structures_mesh": 0.0, "parting_C2–C4_Å": 2.21, "bonded": "C to 3 Ir (×2); C to 1 Ir"}, "after": {"eV_against_the_top_on_the_structures_mesh": -0.76, "parting_C2–C4_Å": 3.2, "bonded": "C to 3 Ir (×2); C to 2 Ir"}}, "at_the_top": {"bonds_to_the_slab_Å": {"C1–Ir(s)": [2.0, 2.08, 2.21], "C2–Ir(s)": [2.08], "C4–Ir(s)": [1.93, 1.95, 2.08]}, "own_bonds_Å": {"C1–C2": 1.35, "C2–H3": 1.08}, "bader_charge_e": -0.74, "bader_charges_e": {"C1": -0.31, "C2": -0.16, "H3": 0.16, "C4": -0.44}, "work_function_eV": {"clean": 5.75, "with_it": 5.34}, "d_band_centre_of_the_bonded_atoms_when_clean_eV": -2.13, "largest_move_of_a_slab_atom_Å": 0.12, "wavenumbers_cm-1": "326i 284 318 372 413 466 499 562 598 870 1324 3187", "structure_Å": "C1 0.00 0.00 1.38; C2 1.05 -0.51 2.06; H3 1.56 -0.51 3.02; C4 1.50 -2.49 1.19; Ir(s) -1.29 -0.79 0.07; Ir(s) 1.62 -0.75 0.07; Ir(s) 0.16 1.62 0.09; Ir(s) 0.09 -3.19 0.07; Ir(s) 2.96 -3.19 0.10"}}, "run_times": ["a search for a fragment's poses with the learned potential PET-MAD (100 atoms): 433 s on 16 vCPUs (AMD EPYC).", "a search for a step's saddles with the learned potential PET-MAD (100 atoms): 585 s on 16 vCPUs (AMD EPYC).", "rev-vdW-DF2 search for a saddle and its ends in our DFT code, with the learned potential PET-MAD choosing the steps (100 atoms): 1,268 s on 16 vCPUs (AMD EPYC).", "rev-vdW-DF2 relaxation of a slab in our DFT code (96 atoms): 58 s on 16 vCPUs (AMD EPYC).", "rev-vdW-DF2 single point on a slab in our DFT code, with a search for lower electronic states, 3 runs (96 to 100 atoms): 30 to 663 s each on 16 vCPUs (AMD EPYC).", "r²SCAN+rVV10 single point on a slab in our DFT code, with a search for lower electronic states, 2 runs (96 to 100 atoms): 206 to 317 s each on 16 vCPUs (AMD EPYC).", "optB88-vdW single point on a slab in our DFT code, with a search for lower electronic states, 2 runs (96 to 100 atoms): 52 to 71 s each on 16 vCPUs (AMD EPYC).", "RPBE single point on a slab in our DFT code, with a search for lower electronic states, 2 runs (96 to 100 atoms): 39 to 99 s each on 16 vCPUs (AMD EPYC).", "searches for saddles and their ends with a learned potential, and not DFT (100 atoms): 27 s on one shared H100.", "rev-vdW-DF2 force constants of an adsorbate by finite differences in our DFT code (100 atoms): 647 s on 16 vCPUs (AMD EPYC)."]}